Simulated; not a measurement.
{"formula": "SrAl4", "space_group": "I4/mmm", "property": "core-level shift in X-ray photoemission", "of": {"line": "Al 2p", "reference": "aluminium, in space group 225"}, "method": {"name": "r²SCAN without spin–orbit coupling, with a core electron lifted to the Fermi level on one atom in a supercell of 40 atoms, and the valence electrons relaxed (ΔSCF). Our own script subtracts the reference crystal's result", "program": "VASP 6.6.1", "known_error": "In our tests on 43 lines of metals it missed the measured shifts by 0.3 eV on average, and Pd's and Pt's in intermetallics were about 0.6 too high."}, "notes": ["The sites of Al are numbered as the structure lists them, and a value without a site is the mean over its atoms.", "A positive shift is a higher binding energy than the reference's. The initial-state part is from the level's depth in the ground state, and the screening part is positive where the hole is screened less well than in the reference. Satellites, vibrations and surfaces are left out.", "The level's depth is from the crystal's own cell, and the screening part from two runs of the supercell with the same settings, with the hole and without. There the hole's atom is a species of its own, and the others may have softer PAW files.", "The reference was calculated at its measured structure."], "structure": {"cell": {"a": 4.455, "c": 11.208}, "sites": [["Sr", "2a", 0, 0, 0], ["Al", "4d", 0, 0.5, 0.25], ["Al", "4e", 0, 0, 0.3833]], "relaxed_in": "r²SCAN", "starting_structure": "a calculated one from the Materials Project"}, "values": {"binding_energy_from_the_fermi_level_eV": 72.28, "binding_energy_shift_eV": -0.42, "initial_state_part_eV": -0.37, "screening_part_eV": -0.04, "binding_energy_from_the_fermi_level_by_site_eV": {"Al1": 72.48, "Al2": 72.08}, "binding_energy_shift_by_site_eV": {"Al1": -0.22, "Al2": -0.62}, "initial_state_part_by_site_eV": {"Al1": -0.17, "Al2": -0.58}, "screening_part_by_site_eV": {"Al1": -0.05, "Al2": -0.04}, "counted_from": "the Fermi level", "reference_counted_from": "the Fermi level"}, "ground_state": {"method": "r²SCAN", "program": "our DFT code", "energy_above_hull_meV_per_atom": 0, "magnetic_order": "none"}, "run_times": {"this_property": ["VASP, r²SCAN ground state with its core levels, 2 runs: 12 s (1 atom, 23×23×23 k-mesh) and 29 s (5 atoms, 864 k-points) on 16 vCPUs.", "VASP, r²SCAN ΔSCF core-level binding energy from a ground state and a core-hole run, 3 runs: from 77 s (27 atoms, 4×4×4 k-mesh) to 3.4 min (40 atoms, 32 k-points) on 16 vCPUs, summing to 7.8 min.", "Together these used 2.3 vCPU-hours.", "Its runs, timed or not, include those on its reference."]}}